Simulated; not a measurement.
{"formula": "Rb4BrCl3", "space_group": "Cmmm", "property": "effective masses", "method": {"name": "r²SCAN+rVV10 without spin–orbit coupling or phonons, as the bare bands' conductivity masses, averaged over each edge's carriers at 300 K", "program": "The DFT code and BoltzTraP2 26.3.1", "known_error": "We have no test on bands as narrow as its holes', whose masses depend strongly on the functional, and whose real carriers often hop as small polarons, while in our tests the electrons' masses of 12 semiconductors were 8% off HSE06's."}, "notes": ["A carrier's mass is the harmonic mean over directions.", "The distance to the next band is the least at one k-point, among the states within 0.1 eV of the edge.", "Values are capped at 50 mₑ. A heavier mass is only rough, and the interpolation's noise can make it far too light.", "The remaining notes are on the crystal's structure and ground state.", "The gap of a halide in r²SCAN+rVV10 is typically 25 to 35% too narrow, by our tests."], "values": {"electron_mass_mₑ": 0.42, "electron_density_of_states_mass_mₑ": 0.41, "effective_density_of_conduction_states_at_300_K_per_cm3": 6.7e+18, "conduction_bottom_at": "Γ", "distance_to_the_next_conduction_band_eV": 0.97, "hole_mass_mₑ": 5.0, "hole_masses_by_direction_mₑ": {"along c": 2.0, "along a": 15, "along b": "over 50"}, "hole_density_of_states_mass_mₑ": 6.0, "effective_density_of_valence_states_at_300_K_per_cm3": 3.7e+20, "valence_top_at": "Γ", "distance_to_the_next_valence_band_eV": 0.01}, "structure": {"cell": {"a": 9.37, "b": 13.247, "c": 4.683}, "sites": [["Rb", "4g", 0.2418, 0, 0], ["Rb", "4j", 0, 0.246, 0.5], ["Br", "2c", 0.5, 0, 0.5], ["Cl", "2d", 0, 0, 0.5], ["Cl", "4e", 0.25, 0.25, 0]], "relaxed_in": "r²SCAN+rVV10", "starting_structure": "a calculated one from the Alexandria database"}, "ground_state": {"method": "r²SCAN+rVV10", "program": "dft", "energy_above_hull_meV_per_atom": 8, "magnetic_order": "none"}, "notes_on_the_results": {"notes": ["Holes, whose edge lies at Γ: 1.96 mₑ along c, 14.6 along a and 51 along b, with a harmonic mean of 5.00. Their density-of-states mass, with all bands and valleys, is 6.04 mₑ. At the edge's own wavevector, the next band lies 0.09 eV lower. Among the states within 0.1 eV of the edge, that vertical distance falls to about 0.01 eV."]}, "run_times": {"this_property": ["r²SCAN+rVV10 single point with band energies (8 atoms, 32 k-points, bands at 45 k-points): 8 s on 4 vCPUs (Intel Xeon).", "r²SCAN+rVV10 single point with band energies, 4 runs (8 atoms, 32 k-points): from 4 s (bands at 71 k-points) to 13 s (bands at 320 k-points) on 16 vCPUs (Intel Xeon), summing to 32 s.", "BoltzTraP2, band interpolation and Boltzmann transport (8 atoms, 8 bands, 247 irreducible k-points): 8 s on 4 vCPUs (AMD EPYC).", "Together these used 9.6 vCPU-minutes."]}}